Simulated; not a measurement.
{"formula": "Pb2ZrTiO6", "space_group": "R3m", "property": "electronic permittivity and Born charges", "method": {"name": "HSE06 perturbation theory, with the ions held, on the structure from r²SCAN", "program": "dft", "known_error": "In our tests of HSE06 on 19 crystals without moments, the electronic permittivity was typically 2% from the measured one, and at worst 35% too low."}, "notes": ["The indices and the reflectance, at normal incidence, hold well below the gap and above the vibrations, and the polarisability is by Clausius and Mossotti's relation. A single permittivity is a mean over directions, and the single index and the reflectance follow from the mean electronic permittivity. The principal indices are listed lowest first, and the birefringence is their spread.", "Tensors have x along a and y in the plane of a and b, and a Born tensor is that of the atom at its site's listed position, with a row for each direction of the field. An element's sites are numbered in the structure's order.", "The structure's stability wasn't tested in HSE06.", "The values leave out spin–orbit coupling.", "The remaining notes are on the crystal's structure and ground state.", "In a wide-gap oxide of Ti, V, Nb, Ta, Mo or W, the gap in r²SCAN is typically 0 to 15% below the measured edge of absorption, by our tests."], "caution": "The crystal's structure or ground state is in some doubt; see the notes after the results.", "values": {"electronic_permittivity": 5.65, "refractive_index": 2.38, "principal_refractive_indices": [2.326, 2.404, 2.404], "birefringence": 0.078, "reflectance_below_the_gap": 0.166, "electronic_polarisability_Å3_per_formula_unit": 19.6, "electronic_permittivity_tensor": [[5.78, 0, 0], [0, 5.78, 0], [0, 0, 5.41]], "born_charges_e": [{"site": "Pb1", "mean": 3.46, "tensor": [[3.4, 0, 0], [0, 3.4, 0], [0, 0, 3.56]]}, {"site": "Pb2", "mean": 3.56, "tensor": [[3.68, 0, 0], [0, 3.68, 0], [0, 0, 3.3]]}, {"site": "Zr", "mean": 5.99, "tensor": [[6.26, 0, 0], [0, 6.26, 0], [0, 0, 5.45]]}, {"site": "Ti", "mean": 5.83, "tensor": [[6.09, 0, 0], [0, 6.09, 0], [0, 0, 5.29]]}, {"site": "O1", "mean": -3.16, "tensor": [[-3.89, 1.05, -0.9], [1.05, -2.68, 0.52], [-0.84, 0.49, -2.91]]}, {"site": "O2", "mean": -3.12, "tensor": [[-3.69, 0.86, -0.74], [0.86, -2.7, 0.43], [-0.73, 0.42, -2.96]]}]}, "measured": ["Measured on PbZr0.5Ti0.5O3 (perovskite, P4mm): electronic permittivity 5.64 (film, spectroscopic ellipsometry).", "Measured on PbZr0.5Ti0.5O3 (alloy, P4mm): refractive index 2.54 (film, ellipsometry at 633 nm)."], "structure": {"cell": {"a": 5.735, "c": 14.245}, "sites": [["Pb", "3a", 0, 0, 0], ["Pb", "3a", 0, 0, 0.4975], ["Zr", "3a", 0, 0, 0.7296], ["Ti", "3a", 0, 0, 0.2297], ["O", "9b", 0.1667, 0.8333, 0.2936], ["O", "9b", 0.1768, 0.8232, 0.7987]], "relaxed_in": "r²SCAN", "starting_structure": "a calculated one from the Materials Project"}, "ground_state": {"method": "r²SCAN", "program": "dft", "energy_above_hull_meV_per_atom": 31, "magnetic_order": "none"}, "notes_on_the_results": {"notes": ["The remaining notes are on the crystal's structure and ground state.", "Another structure of this formula, one from the Materials Project in space group P4mm, lies 10 meV per atom below the crystal."]}, "run_times": {"this_property": ["HSE06 single point (10 atoms, 16 k-points): 8 s on 16 vCPUs (AMD EPYC).", "HSE06 DFPT permittivity and Born charges with their ground state, 2 runs (10 atoms): 97 s (16 k-points) and 2.2 min (4×4×4 k-mesh) on 16 vCPUs (AMD EPYC).", "Together these used 63 vCPU-minutes."]}}